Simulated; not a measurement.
{"formula": "SrAgW2O8", "space_group": "P-1", "property": "refractive index and optical absorption", "method": {"name": "r²SCAN by independent particles, moved to HSE06's gap, without excitons, local fields, phonons or spin–orbit coupling", "program": "dft", "known_error": "We have no test on magnets, and in our tests on 54 other crystals with direct gaps over 1.2 eV, it missed the refractive index measured below the gap by 3% on average."}, "notes": ["The onsets share the error of HSE06's gap. We have no test on such magnets, and in our tests on 44 magnetic insulators of 3d metals HSE06 missed the measured gap by 0.7 eV on average.", "The remaining notes are on the crystal's structure and ground state.", "r²SCAN can choose the wrong magnetic order, or give one to a crystal that really has none."], "caution": "Some of these results are doubtful; see the notes after them.", "values": {"refractive_index_at_long_wavelengths": 2.37, "electronic_permittivity": 5.75, "refractive_index_at_589_nm": 1.81, "refractive_index_at_589_nm_by_polarisation": {"at 48° from b": 1.49, "at 31° from a": 1.85, "at 35° from c": 2.08}, "birefringence_at_long_wavelengths": 0.874, "birefringence_at_589_nm": 0.584, "abbe_number": null, "onset_of_direct_absorption_at_1_per_μm_eV": 1.89, "onset_above_band_gap_eV": 0.25, "onset_of_direct_absorption_at_10_per_μm_eV": 1.89, "direct_absorption_at_589_nm_per_μm": 39, "efficiency_of_an_ideal_solar_cell_0.5_μm_thick_by_direct_absorption_percent": 18.5}, "structure": {"cell": {"a": 4.992, "b": 6.269, "c": 6.239, "alpha": 68.28, "beta": 89.06, "gamma": 69.02}, "sites": [["Ag", "1a", 0, 0, 0], ["Sr", "1f", 0.5, 0, 0.5], ["W", "2i", 0.2526, 0.4841, 0.831], ["O", "2i", 0.1312, 0.3187, 0.1751], ["O", "2i", 0.2343, 0.2253, 0.7769], ["O", "2i", 0.2946, 0.6813, 0.5599], ["O", "2i", 0.3541, 0.6919, -0.0003]], "relaxed_in": "r²SCAN", "starting_structure": "a calculated one from the Alexandria database"}, "ground_state": {"method": "r²SCAN", "program": "dft", "energy_above_hull_meV_per_atom": 41, "magnetic_order": "antiferromagnetic"}, "notes_on_the_results": {"notes": ["Every transition is moved up by 1.21 eV, which makes the least direct gap 1.89 eV, as in HSE06. The band gap in HSE06 is 1.64 eV, and without phonons nothing is absorbed between the two.", "The transition across r²SCAN's least direct gap is weak: its Kane energy 2|p|²/m is 0.59 eV, as a mean over polarisations. No transition at that point up to 3.0 eV higher has a mean Kane energy of 1 eV. But absorption is strong just above that gap, so the transition across the least direct gap doesn't describe the edge.", "Some polarisation reaches 1 per μm at 1.89 eV, and at 1.97 eV all of them do, a spread of 0.08 eV. The first polarisation lies at 46° from a and the last nearly perpendicular to the ab plane, 89° apart.", "Up to 9 eV, the mean ε₂, smoothed by 0.1 eV, has peaks of 13 at 2.0 eV, 2.3 at 3.7 eV and 5.8 at 7.1 eV.", "Light of 589 nm lies above the direct gap, so the index there is the real part of a complex one, which we haven't tested and which can change fast with the wavelength. The mean index doesn't rise from 656 nm to 486, where it is 4.23 and 1.45, so it has no Abbe number.", "The mean indices, the absorption, its onsets and the efficiency are from n and k averaged over the three principal polarisations, whose permittivities are the eigenvalues of the complex tensor. The electronic permittivity is the mean of those eigenvalues in the static limit, and so needn't be the mean index squared. At 589 nm the three polarisations have indices of 1.50, 1.90 and 2.04, and coefficients 4πk/λ of 100, 16 and 1.2 per μm. The principal polarisations aren't all linear here, so their indices differ from those of linear ones, which give the birefringence. The onsets that are given for single polarisations are for linear ones, which needn't be these. Where the polarisations differ much, a real film or powder can be far from their mean, depending on its grains' size and orientation. For the first polarisation, ε₁ is negative, and a flat face would reflect 79% of the light, so the coefficient says how fast light dies away inside the crystal, and not how much of a beam is absorbed. Strong transitions at lower photon energies push at least one polarisation's ε₁ near or below zero there. Local fields and those transitions' lifetimes would move and weaken that resonance, so the values at this wavelength are only rough.", "Sunlight (AM1.5G) offers 24.4 mA/cm² above the band gap of 1.64 eV, of which a film 500 nm thick on a mirror, with no reflection at its front, absorbs 15.1 by direct transitions. With only the radiative loss of a perfect absorber with that gap, a film's efficiency would be 18.5%. That is as uncertain as the absorption near the edge.", "At photon energies where a polarisation has a negative ε₁ and an ε₂ under 0.05, it reflects light and hardly absorbs it, so its k counts as zero in the absorption, the onsets and the efficiency.", "The shift exceeds the gap that it corrects, so the strength of the absorption near the edge is uncertain. Where that absorption is strong, the index is uncertain too, even at long wavelengths. In a magnet one shift for all transitions is crude, and those within an ion's own shell, which colour many such crystals, are missing. If p, d or f levels of W form a band edge, spin–orbit coupling mixes them, which can brighten a weak or forbidden transition, though not one that parity forbids, and can shrink the spread between polarisations.", "The remaining notes are on the crystal's structure and ground state.", "Without a U, the gap in r²SCAN of a compound with moments on an open d shell can be several times too narrow."]}, "run_times": {"this_property": ["HSE06 single point with band energies (24 atoms, 24 k-points, bands at 7 k-points, spin-polarised): 58 s on 16 vCPUs (AMD EPYC).", "r²SCAN single point with independent-particle optics (24 atoms, 315 k-points, 207 bands, k·p interpolation between the k-points, spin-polarised): 4.8 min on 16 vCPUs (AMD EPYC).", "r²SCAN single point with independent-particle optics (24 atoms, 315 k-points, 1 k-point for the optics, 61 empty bands, spin-polarised): 2.8 min on 16 vCPUs (AMD EPYC).", "Together these used 2.3 vCPU-hours."]}}